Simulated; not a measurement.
{"film": "amorphous Ga–Sn oxide (Ga:Sn = 1:1)", "defect": "an oxygen vacancy", "series": "Oxygen vacancies in amorphous Ga–Sn oxide (Ga:Sn = 1:1), from site to site", "method": "Plane-wave PAW DFT in our DFT code, at the one k-point (¼, ¼, ¼) and at the film's own fixed lattice. r²SCAN found the structures, with the middle of a smooth cutoff at 330 eV in the searches and then at 540 eV. HSE06, DD-PBE0 and HISS are single points at those structures, at 510 eV. DD-PBE0 has 1/ε∞ = 0.279 of exact exchange, by the film's calculated ε∞, and HISS is a double range-separated hybrid. An even number of electrons was relaxed without spin, and then tested for a lower magnetic state in r²SCAN, but in the hybrids only at saddles with a narrow gap. \"HSE06, relaxed\" is no single point, but has each structure converged again in HSE06. At each charge DFT relaxed starting structures about the site, and for a full shell that stayed there a learned potential proposed more. The lowest form at the site was taken, which needn't be the lowest in the cell. Where hops were searched, it then settled, step by step, into any lower minimum that it reaches with its electrons kept, either over less than 0.2 eV or, if that minimum is no hop away, by a way no higher than its lowest hop. Values are for the settled form unless they say otherwise. A vacancy lies at that O site of the perfect film which is left over when all O are matched to those by the least movement, so it can move while trapped electrons stay on some of the same metals. An ionised one often settles at another site, and its main level then includes that move. Annealing, which wasn't done, would let an ionised one find lower sites and the glass close up further about it, and so raise its levels. Where no other start held two electrons, some moved metals or an O by 1 to 3 Å to make room for them, and how fast such a form arises is unknown. A formation energy has the Fermi level at the conduction edge, counts O from ½O₂ and H from ½H₂ at rest, and has Kumagai and Oba's correction for a charge's images. A level (q/q′) is the Fermi level at which those charges tie. Levels are counted from the same method's conduction edge in the perfect cell, with its atoms at rest, so a negative one is in the gap and a positive one in the band. That edge is at Γ, from a 2×2×2 mesh. Electrons that spread over more than a quarter of the atoms are the band's, and give no value. Atoms' shares and charges, lengths and harmonic wavenumbers are r²SCAN's. A free energy adds the ideal gas and three modes for each atom that comes or goes, and no other change in the film's vibrations or edges. To see whether the glass itself had relaxed, each full shell's form was undone, with any missing O put back in the best of up to 25 holes. A form one hop away wasn't, and may include such a gain. It's the end of one of the lowest few hops, and others may end lower. A metal counts as bonded to O and to H within 2.35 and 2.2 Å for Ga and 2.6 and 2.35 Å for Sn. A bond to O is broken or made if it passes that by 0.15 Å on both sides. Coordinates are in Å from the O, the vacant site, the H or the middle of two H.", "film's_making": "The film is modelled by 6 cubic and periodic cells of 154 atoms, with no surface and no hydrogen of their own. They're fully oxidised (Ga at +3, Sn at +4), so no cation dopes them, and they have no carriers. A learned potential cooled each from a melt, at 30 K/ps from 1,900 to 700 K, at no pressure. Its cations began mixed at random, and cells so small can't show whether they would separate. r²SCAN relaxed the cells to zero pressure, though a cube keeps a shear stress, mostly of 1 to 2 GPa, and aged them: it put a vacancy (neutral, and +2) or a proton at each O, or a hydride beside each metal atom, relaxed, undid that and relaxed again, and kept forms that were over 0.04 eV lower with no O–O or metal–metal bond. A wider search can still find lower ones. A sputtered or ALD film isn't made so, and its structure may differ.", "known_errors": "A random sample of defects was repeated, across some tens of amorphous oxides of In or Sn with various other cations. At the same structures, 34 r²SCAN levels differed in VASP by 0.03 eV, and 70 formation energies by 0.05 (root mean squares; 2 and 4% of the gap). From each method's conduction edge, 136 levels lay on average 0.53 eV higher in r²SCAN than in the RPA with G₀W₀'s edge, and 0.38 higher in HSE06 (20 and 14% of G₀W₀'s gap). DD-PBE0's and HISS's differed from the RPA's by 2 and 4% of it (root mean squares), though their gaps are 19 and 23% wider. None of those was a one-electron level, or that of a hydroxyl's own search. The following tests are of the same methods in amorphous In–Ga–Zn oxides, and not in this film. At 34 sites r²SCAN's search was repeated with twice the effort and another seed. Of their 60 forms, 49 kept their energy within 0.05 eV. Seven came out lower, by up to 0.4 eV (about 30% of r²SCAN's gap), and four higher, by up to 0.75. Forms in five compositions were relaxed again in cells eight times as large, in r²SCAN at the lower cutoff and with no new search. Some bare vacancies then gave their electrons to the band, and fell by 0.4 to 1.5 eV (30% of r²SCAN's gap or more), so the small cell can hold forms that a film wouldn't. They were all three neutral ones whose filled level lay within 0.3 eV of the conduction edge, three of 13 from there to 0.7, and seven of nine at +1 within 0.6, but none of 13 deeper forms. With electrons kept at the defect, 39 levels moved by 0.05 eV (root mean square; 4% of that gap), and 81 formation energies by 0.06, but 20 others, in which more than five atoms move over 0.5 Å, by 0.18 (15%). Where the ionised vacancy barely stays at its site, how far it settles depends on the search. ", "lab_check": "Nothing that this method gives for defects in this film has been checked against measurements. Against six measured amorphous oxides with Sn or Mg, HSE06's gaps were on average 31% too narrow, and HISS's and DD-PBE0's 12 and 15% off (root mean squares). What follows is of the same method in oxides of In, Ga and Zn alone. We found no measured thermodynamic level or formation energy of this defect in an amorphous film, so those and their trends with composition are unchecked. In crystalline ZnO, each method makes the vacancy deep, with no stable +1 charge, as is observed. Its filled level's depth there was 32% (1.0 eV) less than its absorption peak's energy in HSE06, which misses our bar of 0.8 eV, and 9 to 11% less in DD-PBE0 and HISS. With no bar set, 53 neutral vacancies' filled levels in amorphous InGaZnO₄ were compared with the mean optical depths of states in two sorts of transistor, which were put down to vacancies only by comparison with DFT. On average HSE06's were 17 and 31% too shallow, DD-PBE0's 36 and 13% too deep, and HISS's within 15%. HSE06's gap of amorphous InGaZnO₄ is 21% under measured ones, and DD-PBE0's and HISS's are 8 to 9% over.", "cell": {"atoms": "Ga28 Sn28 O98", "side_Å": 12.39, "film's_density_g/cm³": 5.95}, "site": "cell 6, site 125 (Sn3), an O that was chosen at random, apart from its cell's others", "that_O_in_the_perfect_film": {"its_metals_(and_how_many_O_each_has)": "Sn at 1.99 Å (6 O), Sn at 2.13 Å (6 O), Sn at 2.13 Å (7 O)", "Bader_charge_e": -1.29, "electron's_potential_energy_over_the_mean_at_O_eV": 0.19, "atoms_within_3.5_Å_xyz": "O 0.00 0.00 0.00; Sn 0.67 -1.24 -1.40; Sn 0.97 1.68 0.87; Sn -2.03 0.36 0.52; O -0.86 1.55 1.72; O 2.22 0.05 -1.63; O 1.99 -1.95 0.04; O -1.88 1.40 -1.54; O -1.90 -1.61 1.37; O 0.47 2.69 -0.82; O -0.46 -0.56 -2.92; O 1.45 0.52 2.61; O -2.75 -0.97 -0.92; O -0.69 -2.89 -1.18; Ga -2.21 -2.60 -0.17; Ga -2.28 -0.14 -2.57"}, "cell's_gap_eV": {"r²SCAN": 1.59, "HSE06": 2.6, "DD-PBE0": 3.58, "HISS": 3.54, "HSE06, relaxed": 2.68}, "calculated_static_permittivity_in_the_correction": 12.2, "charges": [{"charge": "+2", "starting_structures": "24, of which 1 went to another place or bonding", "film's_change": {"furthest_move": "O by 1.15 Å", "move_over_0.5_Å": "2 O and 1 Ga", "bonds_broken": "2 Ga–O", "bonds_made": "1 Ga–O and 1 Sn–O"}, "atoms_within_3.5_Å_xyz": "O 1.61 0.36 -0.71; O -0.67 1.09 1.42; Sn 0.64 -1.33 -1.39; Sn 1.15 1.72 0.83; Sn -2.31 0.41 0.48; O -1.65 1.22 -1.42; O -1.84 -1.55 1.29; O 1.90 -1.98 0.06; O -0.41 -0.59 -2.89; O 0.41 2.90 -0.66; O 1.52 0.56 2.61; O -2.83 -1.00 -0.94; O -0.72 -2.88 -1.18; Ga 3.34 -0.43 -0.33; Ga -2.27 -0.21 -2.58; Ga -2.25 -2.61 -0.16", "formation_energy_eV": {"r²SCAN": 2.55, "HSE06": 2.73, "DD-PBE0": 3.62, "HISS": 3.81, "HSE06, relaxed": 2.83}, "of_which_the_images'_correction_in_r²SCAN_eV": 0.36}, {"charge": "+1", "starting_structures": "4, of which 3 gave electrons to the conduction band", "trapped_electrons": {"of_the_highest_filled_level": "Sn with 5 O has 23% (and gains 0.44 e)"}, "film's_change": {"furthest_move": "O by 0.60 Å", "move_over_0.5_Å": "1 O"}, "trapped_electrons'_Kohn–Sham_level_eV": {"r²SCAN": -0.3, "HSE06": -0.67, "DD-PBE0": -1.48, "HISS": -1.1, "HSE06, relaxed": -0.88}, "formation_energy_eV": {"r²SCAN": 3.28, "HSE06": 3.31, "DD-PBE0": 3.81, "HISS": 4.12, "HSE06, relaxed": 3.35}, "of_which_the_images'_correction_in_r²SCAN_eV": 0.13}, {"charge": "0", "starting_structures": "30, of which 3 gave electrons to the conduction band", "trapped_electrons": {"of_the_highest_filled_level": "Sn with 5 O has 26% (and gains 0.88 e)"}, "film's_change": {"furthest_move": "O by 1.13 Å", "move_over_0.5_Å": "2 O and 1 Ga", "bonds_broken": "2 Ga–O", "bonds_made": "1 Ga–O and 1 Sn–O"}, "atoms_within_3.5_Å_xyz": "Sn 0.36 -1.17 -1.02; O 1.76 0.43 -0.67; O -0.62 1.14 1.47; Sn -2.18 0.33 0.44; Sn 1.22 1.71 0.83; O -1.72 1.29 -1.49; O 1.97 -1.96 0.11; O -1.98 -1.64 1.32; O 0.44 2.87 -0.67; O -0.41 -0.59 -2.92; O 1.58 0.57 2.63; O -2.91 -1.01 -0.99; Ga 3.35 -0.48 -0.33; O -0.92 -3.08 -1.21; Ga -2.24 -0.21 -2.61", "trapped_electrons'_Kohn–Sham_level_eV": {"r²SCAN": -0.01, "HSE06": -0.38, "DD-PBE0": -1.17, "HISS": -0.72, "HSE06, relaxed": -0.83}, "formation_energy_eV": {"r²SCAN": 3.16, "HSE06": 3.02, "DD-PBE0": 3.13, "HISS": 3.55, "HSE06, relaxed": 2.98}, "a_lower_form_one_hop_away": {"hop": "the vacancy moves", "barrier_in_r²SCAN_eV": 0.64, "formation_energy_eV": {"r²SCAN": 3.07, "HSE06": 2.81, "DD-PBE0": 2.89, "HISS": 3.27, "HSE06, relaxed": 2.8}}}], "level_(+2/0)_from_the_conduction_edge_eV": {"r²SCAN": 0.31, "HSE06": 0.15, "DD-PBE0": -0.25, "HISS": -0.13, "HSE06, relaxed": 0.08}, "that_level_with_the_lower_forms_one_hop_away_eV": {"r²SCAN": 0.26, "HSE06": 0.04, "DD-PBE0": -0.37, "HISS": -0.27, "HSE06, relaxed": -0.02}, "stable_charge_at_the_conduction_edge,_before_any_hop": {"r²SCAN": "+2", "HSE06": "+2", "DD-PBE0": "0", "HISS": "0", "HSE06, relaxed": "+2"}, "those_methods_agree_on_it": false, "levels_with_every_charge_at_the_chosen_site_eV": {"(+2/+1)": {"r²SCAN": 0.73, "HSE06": 0.58, "DD-PBE0": 0.19, "HISS": 0.31, "HSE06, relaxed": 0.52}, "(+1/0)": {"r²SCAN": -0.12, "HSE06": -0.29, "DD-PBE0": -0.69, "HISS": -0.56, "HSE06, relaxed": -0.37}}, "correlation_energy_U_there,_the_second_electron's_level_less_the_first's_eV": {"r²SCAN": -0.85, "HSE06": -0.87, "DD-PBE0": -0.88, "HISS": -0.87, "HSE06, relaxed": -0.89}, "notes": ["At charge +1, in r²SCAN, the highest filled level lies over the conduction edge or within 0.6 eV of it, so in a larger cell the band may take its electrons.", "At charge 0, in r²SCAN, the highest filled level lies over the conduction edge or within 0.3 eV of it, so in a larger cell the band may take its electrons.", "At charge 0, r²SCAN's search found a way under 0.2 eV high on which it gives electrons to the conduction band.", "In relaxed HSE06, the other charge is the stable one after that hop."], "note_on_the_runs": "A run of rough relaxations has up to four, with the time of all and the steps of the longest.", "run_times": ["rough r²SCAN relaxations of a search, in our DFT code, 34 runs (153 to 154 atoms): 91 to 1,865 s each on 4 vCPUs (AMD EPYC, Intel Xeon).", "relaxations with a learned potential, and not DFT, 2 runs (153 atoms): 4 s each on one shared H100.", "r²SCAN relaxation and single point, in our DFT code, 4 runs (153 to 154 atoms): 217 to 511 s each on 8 vCPUs (Intel Xeon).", "single points in HSE06, DD-PBE0, HISS, with the search for lower states, in our DFT code, 4 runs (153 to 154 atoms): 822 to 3,856 s each on 16 vCPUs (AMD EPYC, Intel Xeon).", "HSE06 relaxation and single point, in our DFT code, 4 runs (153 to 154 atoms): 489 to 1,974 s each on 16 vCPUs (AMD EPYC, Intel Xeon).", "the molecule O₂ in each method, in our DFT code (2 atoms): 69 s on one H200.", "r²SCAN force constants by finite differences, in our DFT code (154 atoms): 234 s on 8 vCPUs (Intel Xeon).", "single points in r²SCAN, HSE06, DD-PBE0, HISS, with the search for lower states, in our DFT code (154 atoms): 6,032 s on 32 vCPUs (Intel Xeon).", "single points in HSE06, with the search for lower states, in our DFT code (154 atoms): 32 s on one H100."]}